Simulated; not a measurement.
{"formula": "Mn2Al3Si3O11(OH)3", "space_group": "P2_1/m", "property": "the elastic constants, and the bulk, shear and Young's moduli", "method": {"name": "small strains, starting from the crystal as relaxed in vdW-DF2", "program": "VASP 6.6.1", "run_in": "vdW-DF2", "as_run": ["VASP strained the relaxed crystal, in vdW-DF2."], "in_general": "The cell is strained slightly along each independent direction, its atoms are relaxed, and the elastic constants are read from the stresses, in the ground state's own method and magnetic order. The moduli are Hill's means for a dense polycrystal at 0 K. They say how a perfect crystal gives at first, and nothing of when it yields or breaks. Our DFT code, VASP or ABINIT gives the forces and stresses, and our own scripts fit the constants to them. Outside our DFT code they also relax the atoms, and they correct VASP's stress for its cutoff.", "caveats": ["This is ideal sursassite. The mineral also holds some Ca, Mg and Fe."]}, "notes": ["VASP strained the relaxed crystal, in vdW-DF2."], "values": {"bulk_modulus_in_GPa": 122, "shear_modulus_in_GPa": 70, "Young's_modulus_in_GPa": 175}, "structure": {"cell": {"a": 8.839, "b": 5.876, "c": 9.911, "beta": 109.26}, "sites": [["Mn", "2e", 0.2513, 0.25, 0.3251], ["Mn", "2e", 0.3329, 0.25, 0.6897], ["Al", "2a", 0, 0, 0], ["Al", "2b", 0.5, 0, 0], ["Al", "2c", 0, 0, 0.5], ["H", "2e", 0.0499, 0.25, 0.7267], ["H", "2e", 0.2033, 0.25, 0.9647], ["H", "2e", 0.4482, 0.25, 0.1726], ["Si", "2e", 0.6576, 0.25, 0.4895], ["Si", "2e", 0.7053, 0.25, 0.8051], ["Si", "2e", 0.8086, 0.25, 0.1942], ["O", "2e", 0.0603, 0.25, 0.6296], ["O", "2e", 0.0857, 0.25, 0.9244], ["O", "2e", 0.4146, 0.25, 0.0663], ["O", "2e", 0.4954, 0.25, 0.3538], ["O", "2e", 0.5694, 0.25, 0.8903], ["O", "2e", 0.5933, 0.25, 0.6326], ["O", "2e", 0.9152, 0.25, 0.0849], ["O", "2e", 0.9476, 0.25, 0.3607], ["O", "4f", 0.187, 0.5178, 0.1664], ["O", "4f", 0.2276, 0.5143, 0.4992], ["O", "4f", 0.3074, 0.5236, 0.8339]], "relaxed_in": "vdW-DF2", "starting_structure": "a measured one from the Crystallography Open Database"}, "notes_on_the_results": {"notes": ["Elastic constants in GPa (atoms relaxed under strains of about 1%, x along a and y in the plane of a and b): C₁₁ = 197, C₁₂ = 77.4, C₁₃ = 76.6, C₂₂ = 257, C₂₃ = 51.3, C₃₃ = 247, C₄₄ = 48.2, C₅₅ = 72.1, C₆₆ = 82.0, C₁₅ = 23.1, C₂₅ = 20.0, C₃₅ = −2.9, C₄₆ = 16.9.", "A polycrystal, by Hill's mean: bulk modulus 122 GPa, shear modulus 69.6 GPa, Young's modulus 175 GPa, Poisson's ratio 0.26."]}, "run_times": {"this_calculation": ["The learned potential PET-OMat, finite-difference Hessian to precondition DFT's relaxation, 9 runs (50 atoms): 27 to 39 s each on 4 vCPUs (AMD EPYC), summing to 4.8 min.", "VASP, vdW-DF2 relaxation in a fixed cell for the elastic constants, 9 runs (50 atoms, 36 k-points, spin-polarised): from 17 min (2 steps) to 51 min (4 steps) on 32 vCPUs (AMD EPYC), summing to 4.8 h.", "Together these used 155 vCPU-hours."]}}